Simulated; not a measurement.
{"formula": "Cu2ZnSiTe2S2", "space_group": "Fmm2", "property": "piezoelectric response", "method": {"name": "r²SCAN, from the Berry phases and stresses of strained cells, the Born charges and the vibrations at Γ, at 0 K", "program": "dft", "known_error": "In our tests of r²SCAN on three crystals like wurtzite, d₃₃ was 2 to 20% from the measured one, and a soft crystal's coefficients, or those whose electrons' and atoms' parts largely cancel, can be much further off."}, "notes": ["The coefficients are the independent ones of one domain, in Voigt's notation, with x along a and y in the plane of a and b. e is for a held strain, and d for a free crystal. Both change sign in the inverted crystal.", "The values leave out spin–orbit coupling.", "The remaining notes are on the crystal's structure and ground state.", "r²SCAN puts Cu's and Ag's filled d levels too high, so such a compound's gap is typically 0.6 to 1.1 eV too narrow, and can close."], "caution": "Some of these results are doubtful; see the notes after them.", "structure": {"cell": {"a": 7.853, "b": 8.047, "c": 11.154}, "sites": [["Cu", "8b", 0.25, 0.25, 0], ["Zn", "4a", 0, 0, 0.2111], ["Si", "4a", 0, 0, 0.7118], ["Te", "8c", 0, 0.2424, 0.852], ["S", "8d", 0.2293, 0, 0.5991]], "relaxed_in": "r²SCAN", "starting_structure": "a calculated one from the Open Quantum Materials Database"}, "values": {"largest_longitudinal_e_C_per_m2": 0.19, "largest_longitudinal_d_pC_per_N": 2.2, "largest_shear_d_pC_per_N": 2.2, "size_of_hydrostatic_d_pC_per_N": 1.8, "largest_longitudinal_g_mV_m_per_N": 23.8, "largest_thickness_coupling_k2_percent": 0.4, "largest_shear_thickness_coupling_k2_percent": 0.2, "largest_clamped_film_e31f_C_per_m2": 0.07, "largest_harvesting_figure_GPa": 0.05, "e_C_per_m2": {"e15": 0.07, "e24": 0.01, "e31": 0.13, "e32": 0.04, "e33": 0.19}, "d_pC_per_N": {"d15": 1.8, "d24": 0.1, "d31": 0.3, "d32": -0.7, "d33": 2.2}, "elastic_constants_GPa": {"C11": 106, "C12": 29.1, "C13": 54.6, "C22": 131, "C23": 51.9, "C33": 94.6, "C44": 38.6, "C55": 41.5, "C66": 18.6}}, "ground_state": {"method": "r²SCAN", "program": "dft", "energy_above_hull_meV_per_atom": 81, "magnetic_order": "none"}, "notes_on_the_results": {"notes": ["The longitudinal e is largest in size along c, at +0.19 C/m². Of that, +0.16 comes from the electrons with the atoms held, and +0.03 from the atoms' shifts.", "A plate's most nearly longitudinal thickness vibration has a coupling k² of up to 0.4%, with the plate's normal along c. Along it, the static permittivity with the cell held is 10.5, and the stiffness against stretching is 95 GPa. A shear thickness vibration's k² is up to 0.2%, with the normal along (x, y, z) = (0.00, 0.52, 0.85). Its motion is along (x, y, z) = (0.00, 0.77, −0.63), with an e of 0.07 C/m² in size and a stiffness at zero field of 30.6 GPa. The static permittivity along that normal is 10.8.", "In a film that its substrate holds in the plane, the transverse coefficient e₃₁,f, which is the charge on its faces for a stretch in the plane, is up to 0.07 C/m² in size, with the film's normal along (x, y, z) = (0.00, 0.83, 0.56). With that normal, e₃₁,f is +0.07 C/m² for a stretch along (x, y, z) = (0.00, −0.56, 0.83), against +0.04 for one across that. Of the +0.07, +0.60 comes from the electrons with the atoms held, and −0.53 from the atoms' shifts. The harvesting figure e₃₁,f²/ε is under 0.1 GPa.", "In size, the largest longitudinal d is 2.2 pC/N, along c. The largest voltage coefficient g of a plate with electrodes on its faces, which is d over the free crystal's permittivity, both along its normal, is 23.8 mV m/N, along c. The largest shear coefficient of any cut is 2.2 pC/N in size, with the field along (x, y, z) = (0.00, 0.58, 0.81), and the shear in a plane that contains the field. The hydrostatic coefficient, which is the polarisation that an equal pressure on all sides gives, is 1.8 pC/N in size. For a field along the polar axis, in whichever sense gives the larger result, the least of the three principal strain coefficients is −0.7 pC/N. That is no further from zero than its error of 0.8 pC/N, so its sign isn't settled."]}, "run_times": {"this_property": ["r²SCAN DFPT Γ-point phonons, permittivity and Born charges with their ground state (8 atoms, 245 k-points, further k-points of its own for the field's response): 1.8 min on 16 vCPUs (Intel Xeon).", "r²SCAN single point with Berry-phase polarisation (8 atoms, 8×8×8 k-mesh): 25 s on 4 vCPUs (AMD EPYC).", "r²SCAN single point with Berry-phase polarisation, 6 runs (8 atoms, 8×8×8 k-mesh): 9 to 66 s each on 16 vCPUs, summing to 2.2 min.", "Together these used 65 vCPU-minutes."]}}